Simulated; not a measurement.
{"series": "on bare Ta(110): AlMe₃ monomer loses one Me after another, the first as it arrives from the gas", "what_changes": "the number of ligands already lost", "about": "These values are gathered from the members' own records, and the series may have further members that aren't given here. A pair of members is compared in the methods that have both. The methods disagree on it if two put it in opposite orders, each by more than any stated margin, and it's otherwise too close to tell if one is within that margin. Signs are counted likewise. A percentage is null where the mean size is within the margin. Agreement between methods doesn't show that they're right.", "quantities": [{"quantity": "the barrier from the lowest earlier minimum on the surface to the saddle, in eV", "methods_and_checks": [{"for": ["0"], "about": "Plane-wave PAW DFT on slabs in the DFT code, with no zero-point terms. A learned potential proposed the structures, r²SCAN+rVV10 converged them, and any other method is a single point on those. This sort of step missed our check against measurements. Against 10 barriers from the gas to the dissociation of H₂, CH₄ and NH₃ on elemental metals, derived from experiments, r²SCAN+rVV10 was off by 0.34 eV on average (55% of their mean size), and too low in 9. Of 24 differences over 0.3 eV between those cases, r²SCAN+rVV10 had the right sign in 24, and was off by 0.26 eV (35%) on average. Most of the references are for a rigid face, where ours relaxes. That of H₂ on Ru is on the way in from the gas, where ours is a later saddle. No precursor was checked. RPBE has no dispersion term, so can put a state that dispersion binds, as it does a large adsorbed molecule, far too high. The methods' agreement is therefore also counted without it."}, {"for": ["1"], "about": "Plane-wave PAW DFT on slabs in the DFT code, with no zero-point terms. A learned potential proposed the structures, r²SCAN+rVV10 converged them, and any other method is a single point on those. This sort of step hasn't been checked against measurements. Where 17 of our saddles' energies from the gas were set against experiments, mostly for small molecules on silicon and metals, r²SCAN+rVV10 was off by 0.38 eV on average (70% of their mean size), and too low in 16. On the same structures the error was 0.30 eV (55%) in rev-vdW-DF2, 0.28 eV (51%) in RPBE. RPBE has no dispersion term, so can put a state that dispersion binds, as it does a large adsorbed molecule, far too high. The methods' agreement is therefore also counted without it."}], "members": [{"member": "0", "note": "Its own record lists a doubt. Its saddle is very loose, or another motion's.", "r²SCAN+rVV10": 0.08, "rev-vdW-DF2": 0.1, "RPBE": 0.16}, {"member": "1", "note": "Its own record lists a doubt.", "r²SCAN+rVV10": 0.04, "rev-vdW-DF2": 0.02, "RPBE": 0.01}], "agreement": {"margin": 0.03, "all methods but RPBE": {"on_each_member's_sign": {"agree": 1, "disagree": 0, "too_close_to_tell": 1}, "on_each_pair's_order": {"agree": 1, "disagree": 0}}, "all methods": {"on_each_member's_sign": {"agree": 1, "disagree": 0, "too_close_to_tell": 1}, "on_each_pair's_order": {"agree": 1, "disagree": 0}}, "rev-vdW-DF2 against r²SCAN+rVV10": {"on_each_member's_sign": {"agree": 1, "disagree": 0, "too_close_to_tell": 1}, "on_each_pair's_order": {"agree": 1, "disagree": 0}, "mean_difference": 0.0, "mean_absolute_difference_as_percent_of_the_mean_size": 33.3, "mean_absolute_difference_in_changes_between_members_as_percent_of_their_mean_size": 100.0}, "RPBE against r²SCAN+rVV10": {"on_each_member's_sign": {"agree": 1, "disagree": 0, "too_close_to_tell": 1}, "on_each_pair's_order": {"agree": 1, "disagree": 0}, "mean_difference": 0.025, "mean_absolute_difference_as_percent_of_the_mean_size": 91.7, "mean_absolute_difference_in_changes_between_members_as_percent_of_their_mean_size": 275.0}}}, {"quantity": "the largest rise on the whole way from the reactants to the products, any desorption included, in eV", "methods_and_checks": [{"for": ["0"], "about": "Plane-wave PAW DFT on slabs in the DFT code, with no zero-point terms. A learned potential proposed the structures, r²SCAN+rVV10 converged them, and any other method is a single point on those. This sort of step missed our check against measurements. Against 10 barriers from the gas to the dissociation of H₂, CH₄ and NH₃ on elemental metals, derived from experiments, r²SCAN+rVV10 was off by 0.34 eV on average (55% of their mean size), and too low in 9. Of 24 differences over 0.3 eV between those cases, r²SCAN+rVV10 had the right sign in 24, and was off by 0.26 eV (35%) on average. Most of the references are for a rigid face, where ours relaxes. That of H₂ on Ru is on the way in from the gas, where ours is a later saddle. No precursor was checked. RPBE has no dispersion term, so can put a state that dispersion binds, as it does a large adsorbed molecule, far too high. The methods' agreement is therefore also counted without it."}, {"for": ["1"], "about": "Plane-wave PAW DFT on slabs in the DFT code, with no zero-point terms. A learned potential proposed the structures, r²SCAN+rVV10 converged them, and any other method is a single point on those. This sort of step hasn't been checked against measurements. Where 17 of our saddles' energies from the gas were set against experiments, mostly for small molecules on silicon and metals, r²SCAN+rVV10 was off by 0.38 eV on average (70% of their mean size), and too low in 16. On the same structures the error was 0.30 eV (55%) in rev-vdW-DF2, 0.28 eV (51%) in RPBE. RPBE has no dispersion term, so can put a state that dispersion binds, as it does a large adsorbed molecule, far too high. The methods' agreement is therefore also counted without it."}], "members": [{"member": "0", "note": "Its own record lists a doubt. Its saddle is very loose, or another motion's.", "r²SCAN+rVV10": 0.08, "rev-vdW-DF2": 0.1, "RPBE": 0.16}, {"member": "1", "note": "Its own record lists a doubt.", "r²SCAN+rVV10": 0.04, "rev-vdW-DF2": 0.02, "RPBE": 0.01}], "agreement": {"margin": 0.03, "all methods but RPBE": {"on_each_member's_sign": {"agree": 1, "disagree": 0, "too_close_to_tell": 1}, "on_each_pair's_order": {"agree": 1, "disagree": 0}}, "all methods": {"on_each_member's_sign": {"agree": 1, "disagree": 0, "too_close_to_tell": 1}, "on_each_pair's_order": {"agree": 1, "disagree": 0}}, "rev-vdW-DF2 against r²SCAN+rVV10": {"on_each_member's_sign": {"agree": 1, "disagree": 0, "too_close_to_tell": 1}, "on_each_pair's_order": {"agree": 1, "disagree": 0}, "mean_difference": 0.0, "mean_absolute_difference_as_percent_of_the_mean_size": 33.3, "mean_absolute_difference_in_changes_between_members_as_percent_of_their_mean_size": 100.0}, "RPBE against r²SCAN+rVV10": {"on_each_member's_sign": {"agree": 1, "disagree": 0, "too_close_to_tell": 1}, "on_each_pair's_order": {"agree": 1, "disagree": 0}, "mean_difference": 0.025, "mean_absolute_difference_as_percent_of_the_mean_size": 91.7, "mean_absolute_difference_in_changes_between_members_as_percent_of_their_mean_size": 275.0}}}, {"quantity": "the reaction energy, in eV", "methods_and_checks": [{"for": ["0"], "about": "Plane-wave PAW DFT on slabs in the DFT code, with no zero-point terms. A learned potential proposed the structures, r²SCAN+rVV10 converged them, and any other method is a single point on those. This sort of step missed our check against measurements. Against 10 barriers from the gas to the dissociation of H₂, CH₄ and NH₃ on elemental metals, derived from experiments, r²SCAN+rVV10 was off by 0.34 eV on average (55% of their mean size), and too low in 9. Of 24 differences over 0.3 eV between those cases, r²SCAN+rVV10 had the right sign in 24, and was off by 0.26 eV (35%) on average. Most of the references are for a rigid face, where ours relaxes. That of H₂ on Ru is on the way in from the gas, where ours is a later saddle. No precursor was checked. RPBE has no dispersion term, so can put a state that dispersion binds, as it does a large adsorbed molecule, far too high. The methods' agreement is therefore also counted without it."}, {"for": ["1"], "about": "Plane-wave PAW DFT on slabs in the DFT code, with no zero-point terms. A learned potential proposed the structures, r²SCAN+rVV10 converged them, and any other method is a single point on those. This sort of step hasn't been checked against measurements. Where 17 of our saddles' energies from the gas were set against experiments, mostly for small molecules on silicon and metals, r²SCAN+rVV10 was off by 0.38 eV on average (70% of their mean size), and too low in 16. On the same structures the error was 0.30 eV (55%) in rev-vdW-DF2, 0.28 eV (51%) in RPBE. RPBE has no dispersion term, so can put a state that dispersion binds, as it does a large adsorbed molecule, far too high. The methods' agreement is therefore also counted without it."}], "members": [{"member": "0", "note": "Its own record lists a doubt.", "r²SCAN+rVV10": -2.94, "rev-vdW-DF2": -2.4, "RPBE": -1.38}, {"member": "1", "note": "Its own record lists a doubt.", "r²SCAN+rVV10": -0.54, "rev-vdW-DF2": -0.6, "RPBE": -0.72}], "agreement": {"margin": 0.03, "all methods but RPBE": {"on_each_member's_sign": {"agree": 2, "disagree": 0}, "on_each_pair's_order": {"agree": 1, "disagree": 0}}, "all methods": {"on_each_member's_sign": {"agree": 2, "disagree": 0}, "on_each_pair's_order": {"agree": 1, "disagree": 0}}, "rev-vdW-DF2 against r²SCAN+rVV10": {"on_each_member's_sign": {"agree": 2, "disagree": 0}, "on_each_pair's_order": {"agree": 1, "disagree": 0}, "mean_difference": 0.24, "mean_absolute_difference_as_percent_of_the_mean_size": 17.2, "mean_absolute_difference_in_changes_between_members_as_percent_of_their_mean_size": 25.0}, "RPBE against r²SCAN+rVV10": {"on_each_member's_sign": {"agree": 2, "disagree": 0}, "on_each_pair's_order": {"agree": 1, "disagree": 0}, "mean_difference": 0.69, "mean_absolute_difference_as_percent_of_the_mean_size": 50.0, "mean_absolute_difference_in_changes_between_members_as_percent_of_their_mean_size": 72.5}}}]}